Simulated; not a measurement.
{"formula": "CsTbGeBr6", "space_group": "P312", "property": "relaxed structure and formation energy", "method": {"name": "r²SCAN+rVV10", "program": "our DFT code"}, "notes": ["A learned potential took the relaxation's first steps, and DFT finished it. No distortion of lower symmetry was looked for, except any that an order of spins or orbitals brings, so the crystal may be unstable against one.", "The hull is built from a list of measured and predicted phases of these elements, in the same method. Most of those were relaxed by a learned potential and then loosely by DFT, which in a few left the potential's cell as it was.", "Our list of phases has no other structure of this formula, so none was compared.", "Tb is calculated as trivalent, with its 4f electrons held in the core, so their moment and levels are left out. Its PAW file is pslibrary's, regenerated with an added f projector that was set by agreement with VASP.", "Holding 4f in the core leaves false steps in formation energy from one lanthanide to the next. The energy above the hull mostly cancels these steps. A frozen 4f shell overstates the lanthanides' contraction. In our r²SCAN tests against measured cells, insulators' volumes were typically 2% too large with Pr or Nd and 1 to 2% too small with Dy to Tm, against 0.5% too large with Y, La or Lu.", "The gap in r²SCAN+rVV10 is usually too narrow, but the 4f levels that are left out, above all Pr's and Tb's, can really lie inside a wide gap, and make the real one narrower still."], "structure": {"cell": {"a": 7.239, "c": 7.882}, "sites": [["Cs", "1a", 0, 0, 0], ["Tb", "1d", "1/3", "2/3", 0.5], ["Ge", "1f", "2/3", "1/3", 0.5], ["Br", "6l", -0.0006, 0.3723, 0.2944]], "relaxed_in": "r²SCAN+rVV10", "before_relaxation": {"source": "a calculated one from the Alexandria database", "space_group": "P312", "cell": {"a": 7.385, "c": 8.099}, "sites": [["Cs", "1a", 0, 0, 0], ["Tb", "1d", "1/3", "2/3", 0.5], ["Ge", "1f", "2/3", "1/3", 0.5], ["Br", "6l", 0.0008, 0.3779, 0.2985]]}}, "values": {"formation_energy_eV_per_atom": -1.593, "energy_above_hull_meV_per_atom": 50, "band_gap_eV": 3.84, "gap_is_direct": false, "least_direct_gap_eV": 3.86, "density_g_per_cm3": 3.92, "volume_Å3_per_atom": 39.74, "magnetic_order_without_4f_moments": "none", "dimensions_of_bonding": 3, "is_polar": false, "nearest_neighbours_Å": {"Ge–Br": 2.8, "Tb–Br": 2.8, "Cs–Br": 3.56}, "neighbours": {"Cs": "6 Br at 3.56 Å [CsBr₆ octahedron, angles 82 to 98°]", "Tb": "6 Br at 2.80 Å [TbBr₆ octahedron, angles 83 to 98°]", "Ge": "6 Br at 2.80 Å [GeBr₆ octahedron, angles 84 to 98°]", "Br": "1 Ge at 2.80 Å, 1 Tb at 2.80 Å and 1 Cs at 3.56 Å"}, "lowest_mixture_of_other_formulas": [{"formula": "CsTb2Br7", "space_group": "Pnma", "share_of_atoms": 0.556, "formation_energy_eV_per_atom": -2.169, "structure_is_by_analogy": true}, {"formula": "CsGeBr3", "space_group": "R3m", "share_of_atoms": 0.278, "formation_energy_eV_per_atom": -1.239, "structure_is_from": "the Materials Project"}, {"formula": "GeBr2", "space_group": "P2_1/c", "share_of_atoms": 0.167, "formation_energy_eV_per_atom": -0.563, "structure_is_from": "the Materials Project"}], "energy_above_that_mixture_meV_per_atom": 50}, "notes_on_the_results": {"notes": ["Through its 6 Br, Tb shares edges with 3 Ge. Through its 6 Br, Ge shares edges with 3 Tb. That count leaves out Cs.", "The formation energy is relative to bcc Cs, hcp Tb (taken without spin, though weak 5d moments would lower that metal by about 20 meV per atom in r²SCAN with 4f frozen), diamond Ge and solid Br₂.", "No moments survive from a start with parallel spins.", "The band gap is indirect, from a point near k = (0.67, −0.33, 0.49) to a point near k = (0.67, −0.33, 0.25). At their nearest, the two edges' k-points lie 0.19 Å⁻¹ apart. The least direct gap lies at a point near k = (0.67, −0.33, 0.28). Here k is in the reciprocal axes of the conventional cell."], "on_the_method": {"known_error": "On compounds with a large volume per atom in our tests, it missed measured formation enthalpies by 0.06 eV per atom and volumes by 1.7% on average. Its competing phases and elements may have used any of our builds. Put on one zero, their energies agreed within 0.13 meV per atom in nine of ten, but about one magnetic run in fifty ended in another state."}}, "run_times": {"relaxation_and_ground_state": ["The learned potential PET-OMat, first guess at the structure, which DFT may not use (9 atoms): 10 s on 4 vCPUs (AMD EPYC).", "Our DFT code, r²SCAN+rVV10 single point (9 atoms, 48 k-points, spin-polarised): 47 s on 4 vCPUs (Intel Xeon).", "Our DFT code, r²SCAN+rVV10 relaxation (9 atoms, 48 k-points, 7 steps): 57 s on 4 vCPUs (Intel Xeon).", "Our DFT code, r²SCAN+rVV10 relaxation (9 atoms, 5×5×5 k-mesh, 2 steps): 11 s on 16 vCPUs (Intel Xeon).", "Our DFT code, r²SCAN+rVV10 single point with band energies, 3 runs (9 atoms, 48 k-points): from 21 s (bands at 14 k-points) to 31 s (bands at 35 k-points) on 4 vCPUs (Intel Xeon), summing to 74 s.", "Together these used 15 vCPU-minutes."]}}